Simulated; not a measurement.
{"series": "HfO2 with n In on cation sites and n Ta on cation sites, in a cell of 32 formula units, stress-free", "what_changes": "the number n", "about": "These values are gathered from the members' own records, and the series may have further members that aren't given here. A pair of members is compared in the methods that have both. The methods disagree on it if two put it in opposite orders, each by more than any stated margin, and it's otherwise too close to tell if one is within that margin. Signs are counted likewise. A percentage is null where the mean size is within the margin. Agreement between methods doesn't show that they're right.", "quantities": [{"quantity": "the monoclinic (P2₁/c) phase's energy over the polar phase's, in meV per formula unit", "methods_and_checks": ["DFT, from structures that the learned potential PET-MAD proposed. Each semilocal functional has its own relaxations, and any other method is a single point on those of r²SCAN+rVV10. The nearest checks against measurements follow, for r²SCAN+rVV10. The tetragonal phase's energy over the monoclinic's at 0 K, against the heats of that change in hot HfO2 and ZrO2: 28% too high on 2 values (mark 30%); the change is 98% off. This missed our marks. Whether the dopants with which one lab found a high remanent polarisation (Y, La, Sr, Ba, Nd, Sm and Er) favour polar over monoclinic HfO2, at 6.25%, more than those with a low one (Al, Ga, In, Mg, Co and Ni): 42 of 42 pairs go the right way. This met our marks. The order within either group wasn't tested. Which way HfO2's phases move with more Y, Sr, Ba, Mg or Ce, against experiment: 5 of 6 go the right way. This met our marks. The wrong one is Mg's."], "members": [{"member": "n = 0 (Hf32O64)", "r²SCAN+rVV10": -44.2, "r²SCAN": -61.7, "PBEsol": -60.8, "LDA": -49.6, "HSE06": -69.3, "RPA@r²SCAN": -45.1}, {"member": "n = 1 (Hf30InTaO64)", "r²SCAN+rVV10": -41.4, "r²SCAN": -58.6, "PBEsol": -57.6, "LDA": -46.6, "HSE06": -66.3}, {"member": "n = 2 (Hf28In2Ta2O64)", "r²SCAN+rVV10": -37.2, "r²SCAN": -54.3, "PBEsol": -53.1, "LDA": -41.9, "HSE06": -62.5}, {"member": "n = 4 (Hf24In4Ta4O64)", "r²SCAN+rVV10": -31.1, "r²SCAN": -47.6, "PBEsol": -47.1, "LDA": -36.4, "HSE06": -55.9}], "agreement": {"margin": 2.0, "all methods": {"on_each_member's_sign": {"agree": 4, "disagree": 0}, "on_each_pair's_order": {"agree": 6, "disagree": 0}}, "r²SCAN against r²SCAN+rVV10": {"on_each_member's_sign": {"agree": 4, "disagree": 0}, "on_each_pair's_order": {"agree": 6, "disagree": 0}, "mean_difference": -17.1, "mean_absolute_difference_as_percent_of_the_mean_size": 44.4, "mean_absolute_difference_in_changes_between_members_as_percent_of_their_mean_size": 7.1}, "PBEsol against r²SCAN+rVV10": {"on_each_member's_sign": {"agree": 4, "disagree": 0}, "on_each_pair's_order": {"agree": 6, "disagree": 0}, "mean_difference": -16.2, "mean_absolute_difference_as_percent_of_the_mean_size": 42.0, "mean_absolute_difference_in_changes_between_members_as_percent_of_their_mean_size": 5.3}, "LDA against r²SCAN+rVV10": {"on_each_member's_sign": {"agree": 4, "disagree": 0}, "on_each_pair's_order": {"agree": 6, "disagree": 0}, "mean_difference": -5.15, "mean_absolute_difference_as_percent_of_the_mean_size": 13.4, "mean_absolute_difference_in_changes_between_members_as_percent_of_their_mean_size": 5.1}, "HSE06 against r²SCAN+rVV10": {"on_each_member's_sign": {"agree": 4, "disagree": 0}, "on_each_pair's_order": {"agree": 6, "disagree": 0}, "mean_difference": -25.0, "mean_absolute_difference_as_percent_of_the_mean_size": 65.0, "mean_absolute_difference_in_changes_between_members_as_percent_of_their_mean_size": 3.9}}}, {"quantity": "the tetragonal (P4₂/nmc) phase's energy over the polar phase's, in meV per formula unit", "methods_and_checks": ["DFT, from structures that the learned potential PET-MAD proposed. Each semilocal functional has its own relaxations, and any other method is a single point on those of r²SCAN+rVV10. The nearest checks against measurements follow, for r²SCAN+rVV10. The tetragonal phase's energy over the monoclinic's at 0 K, against the heats of that change in hot HfO2 and ZrO2: 28% too high on 2 values (mark 30%); the change is 98% off. This missed our marks. Whether the dopants with which one lab found a high remanent polarisation (Y, La, Sr, Ba, Nd, Sm and Er) favour polar over monoclinic HfO2, at 6.25%, more than those with a low one (Al, Ga, In, Mg, Co and Ni): 42 of 42 pairs go the right way. This met our marks. The order within either group wasn't tested. Which way HfO2's phases move with more Y, Sr, Ba, Mg or Ce, against experiment: 5 of 6 go the right way. This met our marks. The wrong one is Mg's."], "members": [{"member": "n = 0 (Hf32O64)", "r²SCAN+rVV10": 81.3, "r²SCAN": 82.7, "PBEsol": 75.3, "LDA": 68.3, "HSE06": 77.2, "RPA@r²SCAN": 74.4}, {"member": "n = 1 (Hf30InTaO64)", "note": "Its own record lists a doubt. Of the Hf and Zr that could have eight bonds in the tetragonal cell, fewer keep them in r²SCAN (27%) and PBEsol (27%) than in r²SCAN+rVV10 (100%). So that cell has distorted there, and part of the difference between the functionals is one of structure.", "r²SCAN+rVV10": 77.8, "PBEsol": 69.2, "LDA": 67.6, "HSE06": 72.4}, {"member": "n = 2 (Hf28In2Ta2O64)", "r²SCAN+rVV10": 73.6, "r²SCAN": 70.9, "HSE06": 66.1}, {"member": "n = 4 (Hf24In4Ta4O64)", "note": "Its own record lists a doubt. The cell that is listed as tetragonal is so only on average. It has distorted with the cell's own period, and only 54% of the Hf and Zr that could have eight bonds keep them. An undistorted tetragonal phase would lie higher.", "r²SCAN+rVV10": 60.9, "r²SCAN": 54.4, "PBEsol": 53.5, "LDA": 57.2, "HSE06": 49.6}]}, {"quantity": "the polar phase's gap, in eV", "methods_and_checks": ["DFT, from structures that the learned potential PET-MAD proposed. Each semilocal functional has its own relaxations, and any other method is a single point on those of r²SCAN+rVV10. The gap counts a defect's level. The nearest checks against measurements follow. The HSE06 gap, against a film of Hf0.5Zr0.5O2: 6% too high on 1 value (mark 10%). This met our marks."], "members": [{"member": "n = 0 (Hf32O64)", "r²SCAN+rVV10": 4.98, "r²SCAN": 4.98, "PBEsol": 4.38, "LDA": 4.37, "HSE06": 6.14, "G₀W₀@r²SCAN": 6.47}, {"member": "n = 1 (Hf30InTaO64)", "r²SCAN+rVV10": 4.22, "r²SCAN": 4.23, "PBEsol": 3.72, "LDA": 3.71, "HSE06": 5.37}, {"member": "n = 2 (Hf28In2Ta2O64)", "r²SCAN+rVV10": 4.24, "r²SCAN": 4.24, "PBEsol": 3.73, "LDA": 3.73, "HSE06": 5.4}, {"member": "n = 4 (Hf24In4Ta4O64)", "r²SCAN+rVV10": 4.14, "r²SCAN": 4.15, "PBEsol": 3.63, "LDA": 3.63, "HSE06": 5.28}], "agreement": {"margin": 0.03, "all methods": {"on_each_member's_sign": {"agree": 4, "disagree": 0}, "on_each_pair's_order": {"agree": 5, "disagree": 0, "too_close_to_tell": 1}}, "r²SCAN against r²SCAN+rVV10": {"on_each_member's_sign": {"agree": 4, "disagree": 0}, "on_each_pair's_order": {"agree": 5, "disagree": 0, "too_close_to_tell": 1}, "mean_difference": 0.005, "mean_absolute_difference_as_percent_of_the_mean_size": 0.1, "mean_absolute_difference_in_changes_between_members_as_percent_of_their_mean_size": 1.6}, "PBEsol against r²SCAN+rVV10": {"on_each_member's_sign": {"agree": 4, "disagree": 0}, "on_each_pair's_order": {"agree": 5, "disagree": 0, "too_close_to_tell": 1}, "mean_difference": -0.53, "mean_absolute_difference_as_percent_of_the_mean_size": 12.1, "mean_absolute_difference_in_changes_between_members_as_percent_of_their_mean_size": 11.8}, "LDA against r²SCAN+rVV10": {"on_each_member's_sign": {"agree": 4, "disagree": 0}, "on_each_pair's_order": {"agree": 5, "disagree": 0, "too_close_to_tell": 1}, "mean_difference": -0.535, "mean_absolute_difference_as_percent_of_the_mean_size": 12.2, "mean_absolute_difference_in_changes_between_members_as_percent_of_their_mean_size": 11.8}, "HSE06 against r²SCAN+rVV10": {"on_each_member's_sign": {"agree": 4, "disagree": 0}, "on_each_pair's_order": {"agree": 5, "disagree": 0, "too_close_to_tell": 1}, "mean_difference": 1.15, "mean_absolute_difference_as_percent_of_the_mean_size": 26.2, "mean_absolute_difference_in_changes_between_members_as_percent_of_their_mean_size": 2.8}}}, {"quantity": "the barrier to uniform reversal by the tetragonal structure, in meV per formula unit", "methods_and_checks": ["DFT, from structures that the learned potential PET-MAD proposed. Each semilocal functional has its own relaxations, and any other method is a single point on those of r²SCAN+rVV10. A barrier is its top over the starting state, so it leaves out the larger climb from any lower structure on the way. Barriers have no measured values. The nearest checks against measurements follow, for r²SCAN+rVV10. The steepest slope of a uniform reversal's energy against its polarisation, on the route where it's least, against the coercive fields along c of (111) HfO2 films with Ce, Y or Zr: 7.7 times as large on 5 values (mark 50%). This missed our marks. Films switch by nuclei and moving walls."], "members": [{"member": "n = 0 (Hf32O64)", "r²SCAN+rVV10": 85.6, "r²SCAN": 84.6, "PBEsol": 79.8, "LDA": 78.9, "HSE06": 80.2, "RPA@r²SCAN": 83.9}, {"member": "n = 1 (Hf30InTaO64)", "r²SCAN+rVV10": 83.6, "r²SCAN": 87.1, "PBEsol": 77.6, "LDA": 76.5, "HSE06": 76.9}, {"member": "n = 2 (Hf28In2Ta2O64)", "r²SCAN+rVV10": 81.6, "r²SCAN": 79.5, "PBEsol": 75.8, "LDA": 75.8, "HSE06": 75.5}, {"member": "n = 4 (Hf24In4Ta4O64)", "r²SCAN+rVV10": 77.0, "r²SCAN": 72.4, "PBEsol": 70.7, "LDA": 72.9, "HSE06": 70.1}], "agreement": {"margin": 2.0, "all methods": {"on_each_member's_sign": {"agree": 4, "disagree": 0}, "on_each_pair's_order": {"agree": 4, "disagree": 1, "too_close_to_tell": 1}}, "r²SCAN against r²SCAN+rVV10": {"on_each_member's_sign": {"agree": 4, "disagree": 0}, "on_each_pair's_order": {"agree": 4, "disagree": 0, "too_close_to_tell": 2}, "mean_difference": -1.05, "mean_absolute_difference_as_percent_of_the_mean_size": 3.4, "mean_absolute_difference_in_changes_between_members_as_percent_of_their_mean_size": 91.4}, "PBEsol against r²SCAN+rVV10": {"on_each_member's_sign": {"agree": 4, "disagree": 0}, "on_each_pair's_order": {"agree": 4, "disagree": 0, "too_close_to_tell": 2}, "mean_difference": -5.97, "mean_absolute_difference_as_percent_of_the_mean_size": 7.3, "mean_absolute_difference_in_changes_between_members_as_percent_of_their_mean_size": 6.1}, "LDA against r²SCAN+rVV10": {"on_each_member's_sign": {"agree": 4, "disagree": 0}, "on_each_pair's_order": {"agree": 4, "disagree": 0, "too_close_to_tell": 2}, "mean_difference": -5.92, "mean_absolute_difference_as_percent_of_the_mean_size": 7.2, "mean_absolute_difference_in_changes_between_members_as_percent_of_their_mean_size": 35.6}, "HSE06 against r²SCAN+rVV10": {"on_each_member's_sign": {"agree": 4, "disagree": 0}, "on_each_pair's_order": {"agree": 4, "disagree": 0, "too_close_to_tell": 2}, "mean_difference": -6.27, "mean_absolute_difference_as_percent_of_the_mean_size": 7.7, "mean_absolute_difference_in_changes_between_members_as_percent_of_their_mean_size": 18.3}}}, {"quantity": "the barrier to uniform reversal across the cation planes, in meV per formula unit", "methods_and_checks": ["DFT, from structures that the learned potential PET-MAD proposed. Each semilocal functional has its own relaxations, and any other method is a single point on those of r²SCAN+rVV10. A barrier is its top over the starting state, so it leaves out the larger climb from any lower structure on the way. Barriers have no measured values. The nearest checks against measurements follow, for r²SCAN+rVV10. The steepest slope of a uniform reversal's energy against its polarisation, on the route where it's least, against the coercive fields along c of (111) HfO2 films with Ce, Y or Zr: 7.7 times as large on 5 values (mark 50%). This missed our marks. Films switch by nuclei and moving walls."], "members": [{"member": "n = 0 (Hf32O64)", "r²SCAN+rVV10": 167.7, "r²SCAN": 182.0, "PBEsol": 170.5, "LDA": 166.2, "HSE06": 200.1, "RPA@r²SCAN": 180.2}, {"member": "n = 1 (Hf30InTaO64)", "r²SCAN+rVV10": 165.8, "r²SCAN": 179.4, "PBEsol": 165.4, "LDA": 161.1, "HSE06": 196.8}, {"member": "n = 2 (Hf28In2Ta2O64)", "r²SCAN+rVV10": 161.5, "r²SCAN": 174.5, "PBEsol": 163.2, "LDA": 160.0, "HSE06": 191.2}, {"member": "n = 4 (Hf24In4Ta4O64)", "r²SCAN+rVV10": 155.5, "r²SCAN": 167.2, "PBEsol": 155.0, "LDA": 152.7, "HSE06": 182.0}], "agreement": {"margin": 2.0, "all methods": {"on_each_member's_sign": {"agree": 4, "disagree": 0}, "on_each_pair's_order": {"agree": 4, "disagree": 0, "too_close_to_tell": 2}}, "r²SCAN against r²SCAN+rVV10": {"on_each_member's_sign": {"agree": 4, "disagree": 0}, "on_each_pair's_order": {"agree": 5, "disagree": 0, "too_close_to_tell": 1}, "mean_difference": 13.1, "mean_absolute_difference_as_percent_of_the_mean_size": 8.1, "mean_absolute_difference_in_changes_between_members_as_percent_of_their_mean_size": 20.5}, "PBEsol against r²SCAN+rVV10": {"on_each_member's_sign": {"agree": 4, "disagree": 0}, "on_each_pair's_order": {"agree": 5, "disagree": 0, "too_close_to_tell": 1}, "mean_difference": 0.9, "mean_absolute_difference_as_percent_of_the_mean_size": 0.8, "mean_absolute_difference_in_changes_between_members_as_percent_of_their_mean_size": 29.3}, "LDA against r²SCAN+rVV10": {"on_each_member's_sign": {"agree": 4, "disagree": 0}, "on_each_pair's_order": {"agree": 4, "disagree": 0, "too_close_to_tell": 2}, "mean_difference": -2.63, "mean_absolute_difference_as_percent_of_the_mean_size": 1.6, "mean_absolute_difference_in_changes_between_members_as_percent_of_their_mean_size": 26.7}, "HSE06 against r²SCAN+rVV10": {"on_each_member's_sign": {"agree": 4, "disagree": 0}, "on_each_pair's_order": {"agree": 5, "disagree": 0, "too_close_to_tell": 1}, "mean_difference": 29.9, "mean_absolute_difference_as_percent_of_the_mean_size": 18.4, "mean_absolute_difference_in_changes_between_members_as_percent_of_their_mean_size": 46.5}}}, {"quantity": "the barrier on the lowest free path found, in meV per formula unit", "methods_and_checks": ["DFT, from structures that the learned potential PET-MAD proposed. Each semilocal functional has its own relaxations, and any other method is a single point on those of r²SCAN+rVV10. A barrier is its top over the starting state, so it leaves out the larger climb from any lower structure on the way. On a free path the rows of atoms needn't reverse in step, so its barrier depends on the cell's size. The main method is r²SCAN+rVV10. The other methods have only the saddle that is highest in the main one. Barriers have no measured values. The nearest checks against measurements follow, for r²SCAN+rVV10. The steepest slope of a uniform reversal's energy against its polarisation, on the route where it's least, against the coercive fields along c of (111) HfO2 films with Ce, Y or Zr: 7.7 times as large on 5 values (mark 50%). This missed our marks. Films switch by nuclei and moving walls."], "members": [{"member": "n = 0 (Hf32O64)", "r²SCAN+rVV10": 60.9, "r²SCAN": 65.4, "PBEsol": 60.0, "LDA": 59.7}, {"member": "n = 1 (Hf30InTaO64)", "r²SCAN+rVV10": 59.2, "PBEsol": 58.4, "LDA": 58.2}, {"member": "n = 2 (Hf28In2Ta2O64)", "r²SCAN+rVV10": 57.8, "PBEsol": 57.0, "LDA": 56.5}, {"member": "n = 4 (Hf24In4Ta4O64)", "note": "Its own record lists a doubt. In LDA no saddle was found near the free path's top, so it has no value there. On the free path HSE06 has only a point at the r²SCAN+rVV10 top, and is much lower there. Its own top may lie elsewhere on that path and be higher. The free path's top lies at 0.85 eV a cell in PET-MAD and 1.61 in r²SCAN+rVV10, where an atom has moved 0.17 Å from the path. So the search is a poor guide here, and it wasn't tested that this saddle still joins the two states.", "r²SCAN+rVV10": 50.3, "r²SCAN": 27.5, "PBEsol": 47.5, "HSE06": 10.9}]}, {"quantity": "the polarisation that reverses by the tetragonal structure, in μC/cm²", "methods_and_checks": ["DFT, from structures that the learned potential PET-MAD proposed. Each semilocal functional has its own relaxations, and any other method is a single point on those of r²SCAN+rVV10. The nearest checks against measurements follow, for r²SCAN+rVV10. The polarisation by the tetragonal route, against spontaneous ones inferred from Y-doped HfO2 films: 12% off on 3 values (mark 20%). This met our marks. That polarisation, against √3 times the remanent one of (111) HfO2 films with Ce, Y or Zr: 2.1 times as large on 5 values (mark 20%); the changes are 46% off; 2 of 2 go the right way. This missed our marks. A remanent value counts only the part of a film that is polar and switches."], "members": [{"member": "n = 0 (Hf32O64)", "r²SCAN+rVV10": 53.9, "r²SCAN": 52.2, "PBEsol": 54.4, "LDA": 56.9}, {"member": "n = 1 (Hf30InTaO64)", "r²SCAN+rVV10": 53.9, "r²SCAN": 51.8, "PBEsol": 54.2, "LDA": 56.7}, {"member": "n = 2 (Hf28In2Ta2O64)", "r²SCAN+rVV10": 53.8, "r²SCAN": 51.7, "PBEsol": 54.0, "LDA": 56.6}, {"member": "n = 4 (Hf24In4Ta4O64)", "r²SCAN+rVV10": 53.3, "r²SCAN": 50.6, "PBEsol": 53.3, "LDA": 56.1}], "agreement": {"margin": 0.3, "all methods": {"on_each_member's_sign": {"agree": 4, "disagree": 0}, "on_each_pair's_order": {"agree": 3, "disagree": 0, "too_close_to_tell": 3}}, "r²SCAN against r²SCAN+rVV10": {"on_each_member's_sign": {"agree": 4, "disagree": 0}, "on_each_pair's_order": {"agree": 3, "disagree": 0, "too_close_to_tell": 3}, "mean_difference": -2.15, "mean_absolute_difference_as_percent_of_the_mean_size": 4.0, "mean_absolute_difference_in_changes_between_members_as_percent_of_their_mean_size": 157.9}, "PBEsol against r²SCAN+rVV10": {"on_each_member's_sign": {"agree": 4, "disagree": 0}, "on_each_pair's_order": {"agree": 3, "disagree": 0, "too_close_to_tell": 3}, "mean_difference": 0.25, "mean_absolute_difference_as_percent_of_the_mean_size": 0.5, "mean_absolute_difference_in_changes_between_members_as_percent_of_their_mean_size": 84.2}, "LDA against r²SCAN+rVV10": {"on_each_member's_sign": {"agree": 4, "disagree": 0}, "on_each_pair's_order": {"agree": 3, "disagree": 0, "too_close_to_tell": 3}, "mean_difference": 2.85, "mean_absolute_difference_as_percent_of_the_mean_size": 5.3, "mean_absolute_difference_in_changes_between_members_as_percent_of_their_mean_size": 31.6}}}, {"quantity": "the polarisation that reverses across the cation planes, in μC/cm²", "methods_and_checks": ["DFT, from structures that the learned potential PET-MAD proposed. Each semilocal functional has its own relaxations, and any other method is a single point on those of r²SCAN+rVV10. The nearest checks against measurements follow, for r²SCAN+rVV10. The polarisation by the tetragonal route, against spontaneous ones inferred from Y-doped HfO2 films: 12% off on 3 values (mark 20%). This met our marks. That polarisation, against √3 times the remanent one of (111) HfO2 films with Ce, Y or Zr: 2.1 times as large on 5 values (mark 20%); the changes are 46% off; 2 of 2 go the right way. This missed our marks. A remanent value counts only the part of a film that is polar and switches."], "members": [{"member": "n = 0 (Hf32O64)", "r²SCAN+rVV10": 68.2, "r²SCAN": 69.3, "LDA": 67.4}, {"member": "n = 1 (Hf30InTaO64)", "r²SCAN+rVV10": 68.2, "r²SCAN": 69.6, "PBEsol": 68.0, "LDA": 67.6}, {"member": "n = 2 (Hf28In2Ta2O64)", "r²SCAN+rVV10": 68.3, "r²SCAN": 69.8, "PBEsol": 68.1}, {"member": "n = 4 (Hf24In4Ta4O64)", "r²SCAN+rVV10": 68.6, "r²SCAN": 70.6, "PBEsol": 68.6, "LDA": 68.1}]}]}